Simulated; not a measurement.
{"formula": "CaSnSiS4", "space_group": "P2_1/m", "property": "phonon spectrum", "method": {"name": "harmonic phonons by finite displacements in r²SCAN+rVV10", "program": "Our DFT code for the forces and phonopy 4.13 for the interpolation, with our own scripts for the force constants and sums", "known_error": "In our tests of r²SCAN, 11 of 136 crystals with a measured structure had an imaginary mode, and in 7 crystals whose lowest mode was at 20i to 73i cm⁻¹, VASP's lay within 9 cm⁻¹ of it."}, "notes": ["The force constants are from frozen waves at 8 distinct wavevectors, on a superlattice that is at least 12 Å across.", "The LO–TO splitting is from Born charges and ε∞ found by perturbation theory in our DFT code with r²SCAN.", "The optical frequencies at Γ are without the shift of the longitudinal modes.", "The zone's boundary is listed only where a wave doubles the cell.", "The dispersion's lines are in the reciprocal axes of the conventional cell, and run from Γ up to the wave that doubles the primitive cell. A point with * is interpolated, which is least sure for the lowest branches, and can make a real mode imaginary. At ζ = 0 the longitudinal modes have their shift for that direction.", "A negative frequency is an imaginary one.", "Wavevectors q are in the reciprocal axes of the conventional cell.", "The values leave out spin–orbit coupling.", "The remaining notes are on the crystal's structure and ground state.", "The gap in r²SCAN+rVV10 is typically 20 to 30% too narrow, by our tests."], "caution": "Some of these results are doubtful; see the notes after them.", "values": {"has_imaginary_modes": true, "most_imaginary_frequency_cm-1": -74, "most_imaginary_at": "q = (0, 0, 1/2)", "highest_frequency_cm-1": 591, "optical_frequencies_at_gamma_cm-1": [-72, -62, -50, 46, 56, 61, 64, 90, 110, 112, 116, 122, 129, 137, 138, 154, 162, 180, 183, 184, 190, 200, 205, 211, 224, 233, 242, 274, 278, 291, 301, 402, 404, 494, 497, 514, 519, 566, 569], "highest_longitudinal_frequency_at_gamma_cm-1": 591, "frequencies_at_zone_boundary_cm-1": {"q = (0, 0, 1/2)": [-74, -71, 11, 40, 43, 45, 52, 53, 81, 85, 90, 109, 114, 114, 127, 131, 148, 152, 157, 159, 186, 186, 187, 191, 198, 205, 217, 219, 232, 242, 272, 278, 287, 300, 404, 409, 495, 495, 515, 544, 569, 581], "q = (1/2, 0, 0)": [-68, -60, -46, -42, 45, 57, 66, 68, 75, 82, 102, 112, 114, 118, 126, 127, 140, 146, 155, 160, 175, 178, 182, 198, 200, 210, 218, 218, 246, 247, 266, 276, 293, 305, 404, 408, 494, 497, 522, 529, 568, 575], "q = (1/2, 0, 1/2)": [-63, -55, -48, -35, 33, 41, 52, 57, 66, 86, 88, 108, 118, 120, 126, 129, 131, 146, 147, 161, 171, 178, 188, 197, 197, 215, 217, 222, 246, 247, 270, 276, 294, 305, 401, 404, 495, 497, 513, 519, 568, 583], "q = (0, 1/2, 0)": [15, 15, 36, 36, 47, 47, 68, 68, 72, 72, 89, 89, 116, 116, 123, 123, 138, 138, 168, 168, 183, 183, 211, 211, 213, 213, 232, 232, 246, 246, 271, 271, 281, 281, 396, 396, 502, 502, 522, 522, 565, 565], "q = (1/2, 1/2, 0)": [21, 21, 47, 47, 59, 59, 69, 69, 70, 70, 104, 104, 110, 110, 129, 129, 135, 135, 171, 171, 184, 184, 210, 210, 218, 218, 233, 233, 243, 243, 262, 262, 279, 279, 399, 399, 506, 506, 517, 517, 568, 568], "q = (0, 1/2, 1/2)": [25, 25, 46, 46, 62, 62, 69, 69, 77, 77, 97, 97, 116, 116, 121, 121, 148, 148, 166, 166, 183, 183, 213, 213, 216, 216, 230, 230, 236, 236, 264, 264, 277, 277, 399, 399, 501, 501, 523, 523, 569, 569], "q = (1/2, 1/2, 1/2)": [27, 27, 54, 54, 57, 57, 64, 64, 76, 76, 89, 89, 100, 100, 127, 127, 136, 136, 170, 170, 181, 181, 209, 209, 214, 214, 235, 235, 244, 244, 265, 265, 282, 282, 396, 396, 504, 504, 513, 513, 571, 571]}, "dispersion_cm-1": {"(ζ, 0, 0)": {"ζ = 0": [-72, -62, -50, 0, 0, 0, 46, 56, 61, 88, 90, 110, 112, 115, 122, 129, 137, 138, 154, 162, 180, 183, 190, 200, 200, 211, 217, 224, 242, 242, 274, 279, 291, 314, 402, 408, 494, 497, 514, 537, 566, 575], "ζ = 1/4*": [-69, -64, -47, -24, 29, 39, 60, 60, 68, 87, 93, 107, 115, 118, 128, 129, 139, 142, 154, 161, 175, 181, 185, 200, 200, 213, 214, 222, 242, 247, 269, 279, 291, 310, 404, 408, 494, 497, 517, 534, 567, 575], "ζ = 1/2": [-68, -60, -46, -42, 45, 57, 66, 68, 75, 82, 102, 112, 114, 118, 126, 127, 140, 146, 155, 160, 175, 178, 182, 198, 200, 210, 218, 218, 246, 247, 266, 276, 293, 305, 404, 408, 494, 497, 522, 529, 568, 575]}, "(0, ζ, 0)": {"ζ = 0": [-63, -50, 0, 0, 0, 46, 56, 61, 64, 68, 90, 110, 115, 116, 122, 129, 137, 138, 162, 165, 183, 184, 190, 195, 200, 205, 224, 233, 242, 246, 274, 278, 291, 301, 402, 404, 497, 514, 518, 519, 566, 569], "ζ = 1/4*": [-39, -35, 10, 27, 40, 53, 60, 66, 76, 79, 84, 92, 113, 114, 128, 128, 129, 140, 167, 171, 183, 184, 198, 199, 202, 213, 225, 238, 241, 246, 272, 276, 287, 292, 400, 400, 498, 510, 520, 520, 565, 567], "ζ = 1/2": [15, 15, 36, 36, 47, 47, 68, 68, 72, 72, 89, 89, 116, 116, 123, 123, 138, 138, 168, 168, 183, 183, 211, 211, 213, 213, 232, 232, 246, 246, 271, 271, 281, 281, 396, 396, 502, 502, 522, 522, 565, 565]}, "(0, 0, ζ)": {"ζ = 0": [-72, -62, -50, 0, 0, 0, 46, 56, 61, 83, 90, 112, 115, 122, 129, 133, 137, 154, 162, 170, 180, 183, 184, 190, 200, 209, 211, 224, 233, 242, 274, 290, 291, 302, 402, 406, 494, 497, 514, 546, 566, 586], "ζ = 1/4*": [-73, -69, -31, 23, 28, 35, 52, 61, 67, 85, 86, 108, 113, 125, 128, 130, 139, 153, 160, 166, 183, 183, 187, 191, 199, 208, 214, 223, 233, 242, 273, 285, 288, 301, 403, 408, 494, 496, 515, 545, 568, 584], "ζ = 1/2": [-74, -71, 11, 40, 43, 45, 52, 53, 81, 85, 90, 109, 114, 114, 127, 131, 148, 152, 157, 159, 186, 186, 187, 191, 198, 205, 217, 219, 232, 242, 272, 278, 287, 300, 404, 409, 495, 495, 515, 544, 569, 581]}}, "density_of_states": {"bin_width_cm-1": 40, "percent_of_modes": [4, 13, 11, 11, 12, 12, 9, 4, 0, 2, 3, 0, 8, 2, 5], "percent_imaginary": 4.9}, "mean_frequency_cm-1": null, "zero_point_energy_meV_per_atom": null, "vibrational_entropy_J_per_K_mol_atoms": null, "isochoric_heat_capacity_J_per_K_mol_atoms": null}, "structure": {"cell": {"a": 6.584, "b": 6.489, "c": 7.875, "beta": 107.93}, "sites": [["Ca", "2e", 0.2401, 0.25, 0.068], ["Sn", "2e", 0.2404, 0.25, 0.5967], ["Si", "2e", 0.7642, 0.25, 0.1938], ["S", "2e", 0.5883, 0.25, 0.3727], ["S", "2e", 0.589, 0.25, 0.9178], ["S", "4f", 0.0176, 0.0027, 0.7567]], "relaxed_in": "r²SCAN+rVV10", "starting_structure": "a calculated one from the Alexandria database"}, "ground_state": {"method": "r²SCAN+rVV10", "program": "our DFT code", "energy_above_hull_meV_per_atom": 55, "magnetic_order": "none"}, "notes_on_the_results": {"notes": ["There are imaginary modes at 4 of the 8 wavevectors that were calculated. The lowest calculated mode is 74i cm⁻¹ at q = (0, 0, 1/2). It has 52% of its kinetic energy on Sn and 40% on S, and moves the atoms mostly along b. S moves furthest. So the crystal would distort at 0 K, unless zero-point motion prevents it. Heat can make such a structure stable, which harmonic phonons can't show.", "The sums over the modes don't count as values, since they need every mode to be real. With every imaginary mode, which is 4.9% of all, taken as a real one of the same size, the sums over the zone give a mean frequency of 215 cm⁻¹, a zero-point energy of 39.9 meV per atom, and at 298 K an entropy of 33.5 and a heat capacity of 22.1 J/(K·mol of atoms). The lowest gap in the spectrum runs from 248 to 260 cm⁻¹."]}, "run_times": {"this_property": ["Our DFT code, r²SCAN+rVV10 single point, 110 runs: from 8 s (14 atoms, 96 k-points) to 36 s (28 atoms, 48 k-points) on 16 vCPUs, summing to 35 min.", "Our DFT code, r²SCAN DFPT permittivity and Born charges with their ground state (14 atoms, 60 k-points, further k-points of its own for the field's response): 25 s on 16 vCPUs (Intel Xeon).", "phonopy, phonon spectrum and thermal properties from given force constants (14 atoms): 4 s on 4 vCPUs (AMD EPYC).", "phonopy, phonon density of states from given force constants (14 atoms): 2 s on 4 vCPUs (AMD EPYC).", "phonopy, phonon dispersion from given force constants (14 atoms): 1 s on 4 vCPUs (AMD EPYC).", "Together these used 9.4 vCPU-hours."]}}